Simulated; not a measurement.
{"formula": "Sn3Sb", "space_group": "C222", "property": "electric field gradients and quadrupole couplings", "method": {"name": "r²SCAN+rVV10", "program": "dft", "known_error": "In our tests on 74 crystals, 83 quadrupole couplings of various elements lay typically 10% from the measured ones, and within 25% four times in five, though small ones can be far off."}, "notes": ["The gradients are for atoms at rest. Vzz is the tensor's principal value of largest size. A coupling is the size of eQVzz/h, for the isotope's tabulated quadrupole moment Q (Stone, IAEA, INDC(NDS)-0833, 2021). A site's number counts its element's sites in the structure's order.", "Spin–orbit coupling is left out, which can move the gradients at and beside Sn and Sb. In our tests it moved some heavy elements' by next to nothing, and Bi's in Bi₂Se₃ by over half."], "caution": "Some of these results are doubtful; see the notes after them.", "values": {"sites": {"Sn1": {"Vzz_1e21_V_per_m2": 3.56, "asymmetry": 0.11}, "Sn2": {"Vzz_1e21_V_per_m2": -3.77, "asymmetry": 0.91}, "Sb": {"Vzz_1e21_V_per_m2": 8.48, "asymmetry": 0.13, "Vzz_axis": "along a (towards a neighbouring Sb)", "isotope": "121Sb", "quadrupole_coupling_size_MHz": 111, "highest_NQR_line_MHz": 33.3}}}, "structure": {"cell": {"a": 3.163, "b": 8.358, "c": 8.338}, "sites": [["Sn", "2a", 0, 0, 0], ["Sn", "4k", 0.25, 0.25, 0.2466], ["Sb", "2c", 0.5, 0, 0.5]], "relaxed_in": "r²SCAN+rVV10", "starting_structure": "a calculated one from the Alexandria database"}, "ground_state": {"method": "r²SCAN+rVV10", "program": "dft", "energy_above_hull_meV_per_atom": 83, "magnetic_order": "none"}, "notes_on_the_results": {"notes": ["By Löwdin's projections, Sb's p orbital along the axis of Vzz holds 1.02 electrons, and the two across it 1.08 each on average. These counts move charge from anions to cations, so they compare only between sites with like neighbours, and to about 0.03 electron. In our tests an imbalance of under 0.2 electron followed the gradient poorly.", "At Sn1 and Sn2, a coarser mesh of k-points may change the gradient by up to a quarter, or by 0.04 × 10²¹ V/m² where it is small.", "Where the asymmetry is near 1, Vzz's sign and axis say little."]}, "run_times": {"this_property": ["r²SCAN+rVV10 single point with electric field gradients, 2 runs (4 atoms): 23 s (3,600 k-points) and 47 s (9,720 k-points) on 16 vCPUs (Intel Xeon).", "r²SCAN+rVV10 single point (4 atoms, 1,920 k-points): 17 s on 16 vCPUs (Intel Xeon).", "Together these used 23 vCPU-minutes."]}}